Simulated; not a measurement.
{"formula": "GdF3", "space_group": "Pnma", "property": "band gap and magnetic moments under pressure", "method": {"name": "r²SCAN, from cells of slightly less and more volume with the shape and atoms relaxed, at 0 K", "program": "dft", "known_error": "In our tests of r²SCAN on nine mostly stiff crystals without moments, the gap's dE/d ln V was on average 1.0 eV from the measured one and its dE/dP 7 meV per GPa, though a soft crystal's error per GPa can be many times that, and those tests say nothing of a magnet's slopes."}, "notes": ["The remaining notes are on the crystal's structure and ground state.", "The gap of a halide in r²SCAN is typically 25 to 35% too narrow, by our tests.", "r²SCAN can choose the wrong magnetic order, or give one to a crystal that really has none."], "caution": "Some of these results are doubtful; see the notes after them.", "structure": {"cell": {"a": 6.561, "b": 6.982, "c": 4.387}, "sites": [["Gd", "4c", 0.1314, 0.25, 0.0647], ["F", "4c", 0.4798, 0.25, 0.9199], ["F", "8d", 0.1653, 0.564, 0.8878]], "relaxed_in": "r²SCAN", "starting_structure": "a calculated one from the Open Quantum Materials Database"}, "values": {"gap_slope_with_pressure_meV_per_GPa": null, "gap_slope_with_log_volume_eV": null, "least_direct_gap_slope_with_log_volume_eV": -6.37, "log_moment_slope_with_log_volume": 0.01, "hydrostatic_bulk_modulus_GPa": 123}, "ground_state": {"method": "r²SCAN", "program": "dft", "energy_above_hull_meV_per_atom": 0, "band_gap_eV": 6.29, "magnetic_order": "ferromagnetic", "kind_of_order_is_decided_in_this_method": false}, "notes_on_the_results": {"notes": ["With 2% less and more volume (steps of 0.02 in ln V), and the shape and atoms relaxed, in the same magnetic order, the pressure changes by +2.60 and −2.33 GPa, which is a bulk modulus of 123 GPa. Each 1% of volume changes a by 0.16%, b by 0.31% and c by 0.53%.", "The r²SCAN gap changes by +26 meV when squeezed and by −56 meV when stretched. Those make no single slope, as the top of the valence bands moves to another k-point when stretched. The squeezed side alone gives a dE/d ln V of −1.32 eV and the stretched side −2.81, and neither counts as a result.", "The least direct gap changes by +128 meV when squeezed and by −127 meV when stretched, so its dE/d ln V is −6.37 eV and its dE/dP is 51.7 meV per GPa.", "The integral of the spin density's size, which is 1.76 μB per atom, changes by −0.02% when squeezed and by +0.02% when stretched, so d ln m/d ln V is 0.01. The net moment doesn't change.", "The remaining notes are on the crystal's structure and ground state.", "The magnetic order is undecided, since the lowest states are too close to rank with confidence.", "The gap depends on the order: in r²SCAN and on the same k-points, another state, with opposed spins and no net moment, has a gap that is 0.13 eV wider."]}, "run_times": {"this_property": ["r²SCAN relaxation in a fixed cell, 8 runs (16 atoms, 180 k-points, spin-polarised): from 23 s (3 steps) to 36 s (4 steps) on 16 vCPUs (AMD EPYC), summing to 3.5 min.", "r²SCAN single point with band energies, 3 runs (16 atoms, 180 k-points, spin-polarised): from 16 s (bands at 57 k-points) to 33 s (bands at 58 k-points) on 16 vCPUs (AMD EPYC), summing to 70 s.", "Together these used 75 vCPU-minutes."]}}